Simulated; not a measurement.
{"formula": "Rh5CuZn2B2", "space_group": "P4/mbm", "property": "Bader charges", "method": {"name": "r²SCAN, with Bader's analysis of the density", "program": "our DFT code", "known_error": "In our tests on over 100 crystals, our DFT code's and VASP's mean charges of an element differed by 0.01 e in the median, and by about 0.3 e at most, in perchlorates, where our DFT code's match a calculation with all the electrons."}, "notes": ["A Bader charge is not an oxidation state: in a salt it's usually smaller, and in an alloy it also counts how the atoms share the space.", "Our own script averages the atoms' charges, and gives any maximum of the density on a bond between two like atoms of a non-metal or metalloid to those atoms.", "Electrons between the atoms, as in an electride, count as an atom's unless the density has a maximum there."], "values": {"mean_charges_e": {"Rh": -0.34, "Cu": 0.07, "Zn": 0.65, "B": 0.15}, "mean_basin_volumes_Å3": {"Rh": 15.2, "Cu": 10.8, "Zn": 11.0, "B": 6.3}}, "structure": {"cell": {"a": 9.248, "c": 2.842}, "sites": [["Rh", "2c", 0, 0.5, 0.5], ["Rh", "8j", 0.0723, 0.2142, 0.5], ["Cu", "2a", 0, 0, 0], ["Zn", "4g", 0.1772, 0.6772, 0], ["B", "4g", 0.3711, 0.8711, 0]], "relaxed_in": "r²SCAN", "starting_structure": "a calculated one from the Alexandria database"}, "ground_state": {"method": "r²SCAN", "program": "our DFT code", "energy_above_hull_meV_per_atom": 36, "magnetic_order": "none"}, "run_times": {"this_property": ["Our DFT code, r²SCAN single point with Bader charges (20 atoms, 352 k-points): 22 s on 16 vCPUs (AMD EPYC)."]}}